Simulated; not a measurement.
{"title": "SiH₂Cl₂(g) → SiH₂Cl* + Cl*, at the two atoms of one dimer (bare Si and bare C) on otherwise H-covered Si(001)-2×1", "sort": "dissociative adsorption", "process": "epitaxy on Si from the vapour, or its doping, pretreatment or contamination", "equation": "SiH₂Cl₂(g) → SiH₂Cl* + Cl*", "surface": "H-covered Si(001)-2×1: rows of dimers, eight to a cell. Each dangling bond bears H, except at the reacting site. The site is the two atoms of one dimer (Si and C), which are bare. What it costs to uncover a site isn't counted. In the equation, * marks a group on the surface.", "molecules": ["dichlorosilane"], "series": [{"series": "dissociative adsorption, as the site's atoms change (reaction: SiH₂Cl₂(g) → SiH₂Cl* + Cl*; crystal: Si; face: (001)-2×1; cover of the other sites: H; site: the two atoms of one dimer)", "what_changes": "the site's atoms", "here": "at the two atoms of one dimer (bare Si and bare C)"}, {"series": "dissociative adsorption, as the reaction changes (crystal: Si; face: (001)-2×1; cover of the other sites: H; at the two atoms of one dimer (bare Si and bare C))", "what_changes": "the reaction", "here": "SiH₂Cl₂(g) → SiH₂Cl* + Cl*"}], "method": {"slab": "The slab has 7 atomic layers, and was built at the bulk's r²SCAN+rVV10 lattice constants. Its lowest two layers are held, as is the underside's ending of H. The top's reconstruction and cover were chosen, and weren't tested against others. For this record DFT relaxed all but the 64 held atoms of the slab's 158 (Si₁₁₁CH₄₆), in a periodic cell of 15.37 by 15.37 Å at 90° (2.36 nm²) that is 27.5 Å high.", "dft": "Plane-wave PAW DFT in our DFT code, with a cutoff of 510 eV (around which the plane waves fade out), the single k-point (0.25, 0.25), Gaussian smearing of 0.02 eV and a dipole correction. Each gas is one molecule in a box, at the same cutoff. Structures were converged on r²SCAN+rVV10's own forces, to 0.03 eV/Å unless a doubt says otherwise, by our optimiser, in which a learned potential only chooses the next point. Each energy is then a single point with a search for lower electronic states, magnetic ones included. The values in HSE06-D3(BJ), rev-vdW-DF2, RPBE and ωB97M-V are such single points on r²SCAN+rVV10's structures, and not those methods' own minima or saddles. RPBE has no dispersion term, so can put a state that dispersion binds, as it does a large adsorbed molecule, far too high.", "search": "Paths were searched with the potential PET-MAD (PET-MAD-S 1.6, learned from r²SCAN without spin), with D3(BJ) added. From 2 choices of reacting atoms it relaxed 97 poses with the bonds half made, tried to climb from 7 of them to saddles, and drove the bonds from 10 other starts, and found 5 paths, repeats included. The choices were of these sorts: SiH₂Cl goes to the Si atom and Cl to the C atom; SiH₂Cl goes to the C atom and Cl to the Si atom. One of the lowest paths was then tried in DFT. Each saddle has a negative curvature in DFT, and was followed down on both sides. A lower path, or another reaction altogether, may exist. Any barrier between the gas and the path's start wasn't searched for in DFT.", "clusters": "A value “on a cluster” is the slab's in ωB97M-V, plus the named method's less ωB97M-V's on CH14Cl2Si9, which is cut from each structure around the reacting atoms, with H on its 12 cut bonds. A gas is its own cluster. Those runs are our DFT code's, all-electron and scalar-relativistic, with the functionals in x2c-TZVPPall with added diffuse functions, and with no counterpoise correction. CCSD(T) is on restricted Hartree–Fock orbitals, with a frozen core and frozen natural orbitals, in x2c-TZVPPall, and MP2 adds the step to x2c-QZVPPall with diffuse functions, without extrapolating. Whatever the cluster leaves out, such as most of a molecule's binding by dispersion, stays the hybrid's. As a test of the cut, the change from r²SCAN+rVV10 to ωB97M-V in the reaction energy differs by 0.14 eV between cluster and slab, or 6% of that value.", "zero_point_terms": "They are harmonic, from the vibrations of 11 atoms at and around the reacting bonds, with all the others held. Each is for r²SCAN+rVV10's own states, and needn't suit a method whose value is between others.", "warnings": "The optimiser's points go through the program's interface for dynamics, which can warn of a trajectory's energy whenever the search jumps to an unrelated structure. A real change of electronic state at a given structure shows against its single point, and is then listed as a doubt."}, "known_errors": ["This sort of step missed our check against measurements. Against 3 measured activation energies of hydrides' and HCl's sticking on Si(001) and Ge(001), with zero-point terms added and the lowest of our mechanisms for each, r²SCAN+rVV10 was off by 0.33 eV on average (98% of their mean size), and too low in each. On the same structures the error was 0.26 eV (77%) in HSE06-D3(BJ), 0.21 eV (62%) in rev-vdW-DF2, 0.19 eV (57%) in RPBE. An apparent activation energy of sticking is only a rough measure of the saddle's energy from the gas.", "In 94 random steps of this kind, a second search with two to four times the tries found a path more than 0.1 eV lower, or one with no barrier, in 6, where barriers averaged 1.0 eV. Six slower ones hadn't ended, and neither search can find a mechanism that wasn't among its routes.", "On our structures, mostly of non-metals, VASP's single points repeated 133 of r²SCAN+rVV10's barriers to 0.008 eV on average (1% of their mean size), and 159 reaction energies to 0.012 eV (1%). A finer k-mesh moved such values by under 0.01 eV on average (under 1%), and by 0.17 eV at most.", "Energies are electronic ones, extrapolated to no smearing, with no zero-point, thermal or entropy terms and no spin–orbit coupling. They hold for this slab and coverage, and the slab's size wasn't varied for this case."], "reacting_bonds": {"site_and_mechanism": "SiH₂Cl goes to the C atom and Cl to the Si atom", "bonds_to_form": ["Si159–C12", "Cl160–Si11"], "bonds_to_break": ["Si159–Cl160"]}, "outcome": "One saddle was found on the path.", "values": [{"quantity": "barrier", "definition": "The energy of the saddle less that of the adsorbed complex. The path itself starts 0.05 eV above the latter, and no barrier between those two was calculated. In RPBE, another of the path's saddles or minima gives a larger value, which is the one given.", "eV": {"r²SCAN+rVV10": 0.08, "CCSD(T) on a cluster": 0.19, "HSE06-D3(BJ)": 0.03, "rev-vdW-DF2": 0.09, "RPBE": 0.14, "ωB97M-V": 0.08}, "agreement": "The slab's 4 methods with dispersion span 0.06 eV.", "zero_point_term_to_add_eV": {"r²SCAN+rVV10": -0.01}}, {"quantity": "saddle's energy from the gas", "definition": "The energy of the saddle less that of the reactants apart. It's negative where the saddle lies below the gas's level.", "eV": {"r²SCAN+rVV10": -0.32, "CCSD(T) on a cluster": -0.29, "HSE06-D3(BJ)": -0.57, "rev-vdW-DF2": -0.32, "RPBE": 0.29, "ωB97M-V": -0.46}, "agreement": "The slab's 4 methods with dispersion agree on the sign, and span 0.25 eV, or 78% of r²SCAN+rVV10's value. RPBE, without dispersion, has the opposite sign to r²SCAN+rVV10.", "zero_point_term_to_add_eV": {"r²SCAN+rVV10": 0.01}}, {"quantity": "reverse barrier", "definition": "The energy of the saddle less that of the path's end.", "eV": {"r²SCAN+rVV10": 1.97, "CCSD(T) on a cluster": 2.1, "HSE06-D3(BJ)": 2.02, "rev-vdW-DF2": 1.85, "RPBE": 1.65, "ωB97M-V": 2.07}, "agreement": "The slab's 4 methods with dispersion span 0.22 eV, or 11% of r²SCAN+rVV10's value.", "zero_point_term_to_add_eV": {"r²SCAN+rVV10": -0.02}}, {"quantity": "largest rise", "definition": "Each method's own largest rise from one state to a later one, between the reactants and the products, among the states that it calculated. In r²SCAN+rVV10 it's from the adsorbed complex to the saddle.", "eV": {"r²SCAN+rVV10": 0.08, "CCSD(T) on a cluster": 0.19, "HSE06-D3(BJ)": 0.07, "rev-vdW-DF2": 0.09, "RPBE": 0.34, "ωB97M-V": 0.08}, "agreement": "The slab's 4 methods with dispersion span 0.02 eV.", "zero_point_term_to_add_eV": {"r²SCAN+rVV10": -0.01}}, {"quantity": "adsorption energy", "definition": "The energy of the adsorbed complex less that of the reactants apart. It's negative where the gas binds, before it reacts. Only places near the reacting sites were searched.", "eV": {"r²SCAN+rVV10": -0.4, "CCSD(T) on a cluster": -0.48, "HSE06-D3(BJ)": -0.6, "rev-vdW-DF2": -0.4, "RPBE": 0.34, "ωB97M-V": -0.54}, "agreement": "The slab's 4 methods with dispersion agree on the sign, and span 0.20 eV, or 50% of r²SCAN+rVV10's value. RPBE, without dispersion, has the opposite sign to r²SCAN+rVV10.", "zero_point_term_to_add_eV": {"r²SCAN+rVV10": 0.02}}, {"quantity": "reaction energy", "definition": "The energy of the path's end less that of the reactants apart. It's negative where the step releases energy. The product is the minimum in which this path ends, and may not be the lowest.", "eV": {"r²SCAN+rVV10": -2.29, "CCSD(T) on a cluster": -2.38, "HSE06-D3(BJ)": -2.59, "rev-vdW-DF2": -2.17, "RPBE": -1.35, "ωB97M-V": -2.53}, "agreement": "The slab's 4 methods with dispersion agree on the sign, and span 0.42 eV, or 18% of r²SCAN+rVV10's value. RPBE, without dispersion, has the same sign as r²SCAN+rVV10.", "zero_point_term_to_add_eV": {"r²SCAN+rVV10": 0.03}}, {"quantity": "reaction energy to the lowest product found", "definition": "The same equation's energy, to the lowest product of a separate search over sites and conformers, which a learned potential proposed and DFT relaxed. No path to that product was calculated. This case's series take this value. Its route or site, before it relaxed: SiH₂Cl goes to the C atom and Cl to the Si atom. In it Si11 is bonded to C12, Cl160, Si23 and Si27; C12 is bonded to Si159, Si24, Si11 and Si28; Si159 is bonded to H163, H162, C12 and Cl161; Cl160 is bonded to Si11.", "eV": {"r²SCAN+rVV10": -2.51, "HSE06-D3(BJ)": -2.8, "rev-vdW-DF2": -2.37, "RPBE": -1.52, "ωB97M-V": -2.76}, "agreement": "The slab's 4 methods with dispersion agree on the sign, and span 0.43 eV, or 17% of r²SCAN+rVV10's value. RPBE, without dispersion, has the same sign as r²SCAN+rVV10."}], "rate_constants": {"about": "log₁₀ of rates in s⁻¹ over one saddle at one site, by harmonic transition-state theory. Each takes its method's energies, and r²SCAN+rVV10's quantum vibrations of the atoms that the zero-point terms cover, with those under 50 cm⁻¹ raised to that. The spread is that of the methods with dispersion. It isn't the whole error, since tunnelling, other paths, anharmonic motion and the other atoms' entropy are left out. None is given where a barrier is too low for the theory, or from a molecule that the method binds by under 3kT. They haven't been checked against measurements, and aren't rates of growth or etching.", "tables": [{"of": "From the gas over the saddle. It's for a free site and an ideal gas at 1 Torr, and holds while adsorbed molecules mostly desorb again. None is given where they would mostly fill the site.", "rates": [{"celsius": 400, "log10_per_second": {"r²SCAN+rVV10": 3.2, "CCSD(T) on a cluster": 2.9, "HSE06-D3(BJ)": null, "rev-vdW-DF2": 3.2, "RPBE": -1.4, "ωB97M-V": 4.2}}, {"celsius": 600, "log10_per_second": {"r²SCAN+rVV10": 2.8, "CCSD(T) on a cluster": 2.7, "HSE06-D3(BJ)": 4.3, "rev-vdW-DF2": 2.8, "RPBE": -0.7, "ωB97M-V": 3.7}, "spread_in_decades": 1.6}, {"celsius": 800, "log10_per_second": {"r²SCAN+rVV10": 2.7, "CCSD(T) on a cluster": 2.5, "HSE06-D3(BJ)": 3.8, "rev-vdW-DF2": 2.7, "RPBE": -0.2, "ωB97M-V": 3.3}, "spread_in_decades": 1.3}, {"celsius": 1000, "log10_per_second": {"r²SCAN+rVV10": 2.6, "CCSD(T) on a cluster": 2.5, "HSE06-D3(BJ)": 3.6, "rev-vdW-DF2": 2.6, "RPBE": 0.2, "ωB97M-V": 3.1}, "spread_in_decades": 1.1}]}, {"of": "From the adsorbed complex over the saddle. The molecule can desorb instead, so this doesn't rank gases by how readily they react. In RPBE another saddle or minimum gives a larger rise, so there the step is probably slower.", "rates": [{"celsius": 400, "log10_per_second": {"r²SCAN+rVV10": 11.4, "CCSD(T) on a cluster": 10.6, "HSE06-D3(BJ)": null, "rev-vdW-DF2": 11.3, "RPBE": null, "ωB97M-V": 11.4}}, {"celsius": 600, "log10_per_second": {"r²SCAN+rVV10": 11.5, "CCSD(T) on a cluster": 10.9, "HSE06-D3(BJ)": null, "rev-vdW-DF2": 11.5, "RPBE": null, "ωB97M-V": 11.5}}, {"celsius": 800, "log10_per_second": {"r²SCAN+rVV10": 11.6, "CCSD(T) on a cluster": 11.1, "HSE06-D3(BJ)": null, "rev-vdW-DF2": 11.6, "RPBE": null, "ωB97M-V": 11.6}}, {"celsius": 1000, "log10_per_second": {"r²SCAN+rVV10": 11.7, "CCSD(T) on a cluster": 11.2, "HSE06-D3(BJ)": null, "rev-vdW-DF2": 11.6, "RPBE": null, "ωB97M-V": 11.7}}]}, {"of": "Backwards from the path's end over the saddle.", "rates": [{"celsius": 400, "log10_per_second": {"r²SCAN+rVV10": -1.5, "CCSD(T) on a cluster": -2.5, "HSE06-D3(BJ)": -1.9, "rev-vdW-DF2": -0.7, "RPBE": 0.9, "ωB97M-V": -2.3}, "spread_in_decades": 1.8}, {"celsius": 600, "log10_per_second": {"r²SCAN+rVV10": 1.9, "CCSD(T) on a cluster": 1.1, "HSE06-D3(BJ)": 1.6, "rev-vdW-DF2": 2.5, "RPBE": 3.7, "ωB97M-V": 1.3}, "spread_in_decades": 1.4}, {"celsius": 800, "log10_per_second": {"r²SCAN+rVV10": 4.0, "CCSD(T) on a cluster": 3.4, "HSE06-D3(BJ)": 3.7, "rev-vdW-DF2": 4.5, "RPBE": 5.5, "ωB97M-V": 3.5}, "spread_in_decades": 1.1}, {"celsius": 1000, "log10_per_second": {"r²SCAN+rVV10": 5.5, "CCSD(T) on a cluster": 4.9, "HSE06-D3(BJ)": 5.2, "rev-vdW-DF2": 5.9, "RPBE": 6.7, "ωB97M-V": 5.0}, "spread_in_decades": 1.0}]}]}, "states": {"about": "All of these are r²SCAN+rVV10's, unless a key names another method. An atom's number is its place in the cell, and a bonded neighbour is any atom within about 1.3 times the sum of the covalent radii, which at a saddle can be a mere contact. Energies count from the surface before the step, with any arriving gas far away. An imaginary wavenumber is from DFT's curvature along a direction that the optimiser's model gave, so its size is a lower limit. Stiff vibrations are the harmonic ones above 1300 cm⁻¹, of the atoms around the reacting bonds alone. Bader's charges are left out where their basins were doubtful, and on a slab with covalent bonds between like atoms, where their signs can mislead. Löwdin's are on another scale, and are too positive by the electrons that their orbitals miss, as their mean shows. A slab's gap and edges are those of the whole thin slab at its k-points, surface states and underside included, so they aren't the material's own. Those points omit Γ, so they can overstate even the slab's gap, and serve only to compare states. Where a molecule has no bound empty level, its LUMO is a state of its box. The dipole is the whole cell's, and is positive where its positive end is on top.", "in_order": [{"state": "the surface before the step", "is": "a minimum", "bonded_neighbours_Å": {"Si11": "C12 1.79, Si23 2.34, Si27 2.34", "C12": "Si11 1.79, Si28 1.89, Si24 1.89"}, "loewdin_charges_e": {"Si11": 0.46, "C12": -0.83, "mean of all atoms": 0.04}, "gap_eV": {"r²SCAN+rVV10": 1.52, "HSE06-D3(BJ)": 1.97}, "band_edges_from_the_vacuum_eV": {"r²SCAN+rVV10": {"highest_filled": -5.18, "lowest_empty": -3.67}, "HSE06-D3(BJ)": {"highest_filled": -5.4, "lowest_empty": -3.43}}, "dipole_e_Å": 0.22}, {"state": "the arriving gas", "is": "a molecule of SiH₂Cl₂", "lengths_Å": {"Si159–Cl160": 2.04}, "stiff_vibrations_per_cm": [2268, 2280], "bonded_neighbours_Å": {"Si159": "H162 1.47, H163 1.47, Cl160 2.04, Cl161 2.04", "Cl160": "Si159 2.04"}, "loewdin_charges_e": {"Si159": 0.97, "Cl160": -0.24, "mean of all atoms": 0.07}, "homo_lumo_gap_eV": {"r²SCAN+rVV10": 7.38, "HSE06-D3(BJ)": 8.03}}, {"state": "the adsorbed complex", "is": "a minimum off the path, the lowest that was found with the gas whole, which may lie at another site", "energy_eV": -0.4, "lengths_Å": {"Si159–Cl160": 2.05, "Cl160–Si11": 3.24, "Si159–H154": 2.8}, "stiff_vibrations_per_cm": [2245, 2280], "bonded_neighbours_Å": {"Si11": "C12 1.79, Si27 2.34, Si23 2.34", "H154": "Si10 1.50", "Si159": "H162 1.47, H163 1.48, Cl161 2.04, Cl160 2.05", "Cl160": "Si159 2.05"}, "loewdin_charges_e": {"Si11": 0.47, "H154": -0.07, "Si159": 0.93, "Cl160": -0.2, "mean of all atoms": 0.04}, "gap_eV": {"r²SCAN+rVV10": 1.59, "HSE06-D3(BJ)": 2.04}, "dipole_e_Å": 0.28}, {"state": "the path's start", "is": "a minimum", "energy_eV": -0.35, "lengths_Å": {"Si159–C12": 3.38, "Cl160–Si11": 2.99, "Si159–Cl160": 2.08}, "stiff_vibrations_per_cm": [2280, 2306], "bonded_neighbours_Å": {"Si11": "C12 1.80, Si23 2.34, Si27 2.34", "C12": "Si11 1.80, Si28 1.89, Si24 1.89", "Si159": "H163 1.47, H162 1.47, Cl161 2.04, Cl160 2.08", "Cl160": "Si159 2.08"}, "loewdin_charges_e": {"Si11": 0.5, "C12": -0.88, "Si159": 0.95, "Cl160": -0.21, "mean of all atoms": 0.04}, "gap_eV": {"r²SCAN+rVV10": 1.65, "HSE06-D3(BJ)": 2.1}, "dipole_e_Å": 0.18}, {"state": "the saddle", "is": "a saddle", "energy_eV": -0.32, "lengths_Å": {"Si159–C12": 2.87, "Cl160–Si11": 2.56, "Si159–Cl160": 2.13}, "angles_deg": {"Cl160–Si159–C12": 82, "Si159–Cl160–Si11": 92}, "imaginary_wavenumber_per_cm": 72, "stiff_vibrations_per_cm": [2289, 2333], "bonded_neighbours_Å": {"Si11": "C12 1.82, Si27 2.35, Si23 2.35, Cl160 2.56", "C12": "Si11 1.82, Si28 1.89, Si24 1.89", "Si159": "H163 1.46, H162 1.46, Cl161 2.06, Cl160 2.13", "Cl160": "Si159 2.13, Si11 2.56"}, "loewdin_charges_e": {"Si11": 0.55, "C12": -0.93, "Si159": 0.94, "Cl160": -0.14, "mean of all atoms": 0.04}, "gap_eV": {"r²SCAN+rVV10": 1.68, "HSE06-D3(BJ)": 2.14}, "dipole_e_Å": 0.15}, {"state": "the path's end", "is": "a minimum", "energy_eV": -2.29, "lengths_Å": {"Si159–C12": 1.89, "Cl160–Si11": 2.08, "Si159–Cl160": 3.88}, "stiff_vibrations_per_cm": [2178, 2181], "bonded_neighbours_Å": {"Si11": "C12 1.99, Cl160 2.08, Si23 2.39, Si27 2.39", "C12": "Si159 1.89, Si11 1.99, Si28 1.99, Si24 1.99", "Si159": "H162 1.49, H163 1.49, C12 1.89, Cl161 2.05", "Cl160": "Si11 2.08"}, "loewdin_charges_e": {"Si11": 0.63, "C12": -0.9, "Si159": 0.89, "Cl160": -0.24, "mean of all atoms": 0.04}, "gap_eV": {"r²SCAN+rVV10": 1.88, "HSE06-D3(BJ)": 2.34}, "dipole_e_Å": -0.05}]}, "structures": {"about": "Positions in Å of the reacting groups and the atoms that hold them, with the vacuum along +z. The slab is periodic in its plane, so two bonded atoms may be printed a cell apart. The minima and saddles are r²SCAN+rVV10's.", "the path's start": "Si11 8.90 7.69 14.40; C12 10.69 7.69 14.36; Si23 7.84 5.71 13.74; Si24 11.33 6.01 13.77; Si27 7.84 9.66 13.73; Si28 11.33 9.37 13.77; Si159 10.46 7.69 17.72; Cl160 8.42 7.69 17.35; Cl161 10.69 7.69 19.75; H162 11.03 6.44 17.19; H163 11.03 8.93 17.19", "the saddle": "Si11 8.91 7.69 14.47; C12 10.73 7.69 14.43; Si23 7.85 5.72 13.73; Si24 11.33 6.02 13.77; Si27 7.85 9.65 13.73; Si28 11.33 9.35 13.77; Si159 10.76 7.69 17.30; Cl160 8.65 7.69 17.02; Cl161 10.86 7.69 19.36; H162 11.33 6.40 16.89; H163 11.33 8.97 16.88", "the path's end": "Si11 8.83 7.69 14.81; C12 10.81 7.69 14.65; Si23 7.86 5.79 13.74; Si24 11.31 6.00 13.73; Si27 7.86 9.59 13.74; Si28 11.31 9.38 13.72; Si159 12.02 7.69 16.10; Cl160 8.21 7.68 16.80; Cl161 11.32 7.75 18.02; H162 12.87 6.47 16.01; H163 12.92 8.87 15.95"}, "run_times": ["relaxations with the learned potential PET-MAD and D3(BJ) (158 atoms): 36 s on 8 vCPUs (AMD EPYC).", "search for the step's paths with the learned potential PET-MAD and D3(BJ) (163 atoms): 3,104 s on 16 vCPUs (AMD EPYC).", "r²SCAN+rVV10 relaxation in our DFT code, with the learned potential PET-MAD choosing the steps, 5 runs (158 to 163 atoms): 102 to 191 s each on 16 vCPUs (AMD EPYC, Intel Xeon).", "r²SCAN+rVV10 single point in our DFT code, with a search for lower electronic states, 8 runs (158 to 163 atoms): 98 to 233 s each on 16 vCPUs (AMD EPYC, AMD EPYC 9755).", "r²SCAN+rVV10 relaxation of a molecule in our DFT code, with the learned potential PET-MAD choosing the steps (5 atoms): 17 s on 8 vCPUs (AMD EPYC).", "r²SCAN+rVV10 single point of a molecule in our DFT code, with a search for lower electronic states (5 atoms): 21 s on 8 vCPUs (AMD EPYC).", "r²SCAN+rVV10 search for saddles and their ends in our DFT code, with the learned potential PET-MAD choosing the steps (163 atoms): 567 s on 16 vCPUs (AMD EPYC).", "search for the lowest product with the learned potential PET-MAD and D3(BJ) (163 atoms): 225 s on 16 vCPUs (Intel Xeon).", "rev-vdW-DF2 single point in our DFT code, with a search for lower electronic states, 2 runs (158 to 163 atoms): 68 to 75 s each on 16 vCPUs (AMD EPYC).", "RPBE single point in our DFT code, with a search for lower electronic states, 2 runs (158 to 163 atoms): 51 to 55 s each on 16 vCPUs (AMD EPYC).", "HSE06-D3(BJ) single point in our DFT code, with a search for lower electronic states (163 atoms): 28 s on one H100.", "ωB97M-V single point in our DFT code, with a search for lower electronic states (163 atoms): 87 s on one H100.", "rev-vdW-DF2 single point of a molecule in our DFT code, with a search for lower electronic states (5 atoms): 11 s on 8 vCPUs (AMD EPYC).", "RPBE single point of a molecule in our DFT code, with a search for lower electronic states (5 atoms): 7 s on 8 vCPUs (AMD EPYC).", "HSE06-D3(BJ) single point of a molecule in our DFT code, with a search for lower electronic states (5 atoms): 16 s on 8 vCPUs (AMD EPYC).", "ωB97M-V single point of a molecule in our DFT code, with a search for lower electronic states (5 atoms): 42 s on 8 vCPUs (AMD EPYC).", "HSE06-D3(BJ) single point in our DFT code, with a search for lower electronic states (158 atoms): 23 s on one H200.", "ωB97M-V single point in our DFT code, with a search for lower electronic states (158 atoms): 81 s on one H200.", "rev-vdW-DF2 single points on 4 structures in our DFT code, with a search for lower electronic states (163 atoms): 334 s on 16 vCPUs (AMD EPYC).", "RPBE single points on 4 structures in our DFT code, with a search for lower electronic states (163 atoms): 229 s on 16 vCPUs (AMD EPYC).", "HSE06-D3(BJ) single points on 4 structures in our DFT code, with a search for lower electronic states (163 atoms): 100 s on one H100.", "ωB97M-V single points on 4 structures in our DFT code, with a search for lower electronic states (163 atoms): 564 s on one H100.", "r²SCAN+rVV10 force constants by finite differences in our DFT code, 5 runs (158 to 163 atoms): 374 to 933 s each on 16 vCPUs (AMD EPYC).", "r²SCAN+rVV10 force constants by finite differences in our DFT code (5 atoms): 58 s on 8 vCPUs (AMD EPYC).", "single points of a molecule or a capped cluster in HSE06-D3(BJ), ωB97M-V, r²SCAN+rVV10, in a triple-zeta basis, in our DFT code, 6 runs (5 to 26 atoms): 3 to 45 s each on 8 vCPUs (AMD EPYC).", "CCSD(T) of a molecule or a capped cluster in a triple-zeta basis, with MP2 in a quadruple-zeta one, in our DFT code, 5 runs (21 to 26 atoms): 107 to 195 s each on 32 vCPUs (AMD EPYC, Intel Xeon).", "CCSD(T) of a molecule or a capped cluster in a triple-zeta basis, with MP2 in a quadruple-zeta one, in our DFT code (5 atoms): 5 s on 8 vCPUs (AMD EPYC)."]}